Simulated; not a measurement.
{"formula": "In2AsP", "space_group": "I-42d", "property": "electronic permittivity and Born charges", "method": {"name": "HSE06 perturbation theory, with the ions held, on the structure from r²SCAN+rVV10", "program": "dft", "known_error": "In our tests of HSE06 on 19 crystals without moments, the electronic permittivity was typically 2% from the measured one, and at worst 35% too low."}, "notes": ["The structure's stability wasn't tested in HSE06."], "caution": "Some of these results are doubtful; see the notes after them.", "structure": {"cell": {"a": 5.984, "c": 11.958}, "sites": [["In", "8d", 0.2606, 0.25, 0.125], ["As", "4a", 0, 0, 0], ["P", "4b", 0, 0, 0.5]], "relaxed_in": "r²SCAN+rVV10", "starting_structure": "a calculated one from the Alexandria database"}, "values": {"electronic_permittivity": null, "refractive_index": null, "principal_refractive_indices": null, "birefringence": null, "reflectance_below_the_gap": null, "electronic_polarisability_Å3_per_formula_unit": null, "electronic_permittivity_tensor": null, "born_charges_e": null}, "ground_state": {"method": "r²SCAN+rVV10", "program": "dft", "energy_above_hull_meV_per_atom": 2, "magnetic_order": "none"}, "notes_on_the_results": {"notes": ["The numbers that follow are only as calculated, and are too unsure to count as results. The response to a field didn't converge with the k-points of our usual mesh, and no finer one was run.", "Electronic permittivity ε∞, with the ions held: 9.55 in the plane of a and b and 9.60 along c, with a mean of 9.57. Well below the gap and above the vibrations, the mean gives a refractive index of 3.093, and the birefringence is 0.007, with the higher index for a field along c.", "Born charges in e, as means over directions: In +2.58, As −2.36, P −2.80.", "Where the gap without exact exchange is narrow or closed, as it is here, HSE06's electronic permittivity can be far off.", "The remaining notes are on the crystal's structure and ground state.", "At its size, the gap in r²SCAN+rVV10 is typically 20 to 40% too narrow, by our tests, and can be under half the real one."]}, "run_times": {"this_property": ["HSE06 single point (8 atoms, 36 k-points): 23 s on 16 vCPUs (AMD EPYC).", "HSE06 DFPT permittivity and Born charges with their ground state (8 atoms, 36 k-points): 11 min on 16 vCPUs (Intel Xeon).", "Together these used 3.1 vCPU-hours."]}}